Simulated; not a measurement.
{"material": "amorphous HfO₂", "defect": "interstitial Al", "method": "These results are calculated by density functional theory, in the hybrid HSE06 unless a key names another functional. The film is modelled by 6 periodic cells, with no surface, which were chosen from 12 for a low energy and a wide gap. First the learned potential PET-MAD-S 1.6 quenched them from the melt at about 70 K/ps, with springs to keep hot anions from pairing. r²SCAN then aged each by keeping whichever of over 100 local disturbances lowered it, and r²SCAN+rVV10 relaxed it to zero stress. Plain r²SCAN then relaxed its atoms once more. Each site is a random hollow of a cell. The film only relaxes about the defect, and isn't melted or annealed with it, so an impurity that was there during growth may be bonded otherwise. The search can move the defect by a bond or more, and to another place at each charge. Our plane-wave PAW DFT code relaxed each charge at fixed volume and spin, first in r²SCAN (500 eV) from distorted starts and from the neighbouring charges' structures, and then in HSE06 (450 eV) from the best of those, at Γ. Spin–orbit coupling and zero-point motion are left out. Charged cells have Kumagai and Oba's correction, and vertical levels that of Gake et al., both in our own code, with the film's dielectric constants from perturbation theory in r²SCAN, at Γ in one to three of its cells.", "known_error": "In our tests, mostly on vacancies, H and main-group guests in oxides and nitrides, a site's thermodynamic level in HSE06 moved by 0.05 eV in VASP at the same structures (root mean square), by 0.2 in a cell four times as large, and by 0.2 with 60% more starts, which moved a mean of six sites by 0.1. Most hardly moved, and a few by 1 eV or more. Those starts moved HSE06's vertical levels by 0.4 eV, and formation energies in both HSE06 and r²SCAN by 0.2, apart from two sites in Si₃N₄. Where we compared them, HSE06's gaps of such cells lay from about 1.5 eV under measured ones (SiO₂ and AlN) to about 1 over (Nb₂O₅), so whether a level near an edge is in a real film's gap isn't settled.", "check_against_measurements": "In HSE06, eleven vertical levels in amorphous oxides were 0.9 eV from measured absorption, photoemission and detrapping energies (root mean square), which misses our bar of 0.6, though an absorption also has the attraction that these leave out. The error in a change was 1.2 eV, against 2.1 for predicting none. HSE06's thermodynamic levels in two silicate glasses failed against redox potentials in melts: under 80% of pairs were in order, and changes were worse than predicting none. A melt compensates each charge and these cells don't, and the errors follow the defect's charge, by about 1 eV for each unit.", "definitions": "A level is the Fermi level at which two relaxed charges are equal in energy, whatever barrier lies between them. A vertical level keeps the atoms of its first charge, and has no attraction between electron and hole. Each method's edges are its own highest filled and lowest empty levels of the same cell with nothing added. They can be tail states, and they and the film's own traps can lie on the miscoordinated atoms that a fast quench leaves. U is the level at which a charge gains an electron less that at which it loses one. It is given only at sites where every carrier is on or beside the defect, and the spin on the Al changes in both steps with no bond between anions made or broken, so its mean needn't be the difference of the mean levels. A carrier counts as spread if under about half of it lies in a sphere of 15 atoms' volume. So small a cell can't hold a shallow, hydrogen-like state. A state with no unpaired electron is spin-restricted. Each method has its own state of each charge, which is the lowest that it found, except that one with a spread carrier has to be 0.7 eV lower to count, and one with a carrier trapped elsewhere 0.5 eV. Charges that weren't tried can be lower, as the film itself can trap further carriers. A bond is any contact within 0.45 Å of the covalent radii's sum that no third atom bridges at over 80°. Formation energies have the Fermi level at the method's own valence edge, and exchange atoms with fcc Al. They leave out what the glass itself gained, where undoing the defect shows a gain. If the Al held all the change, its formal valence would be the charge. An atom's spin or share is that in its Voronoi cell.", "charges_tried": ["+3", "+2", "+1"], "site": "3 of 6", "place_angstrom": [2.92, 4.01, 3.13], "the_host_cells_atoms_by_number_of_bonds_in_r2scan": {"Hf": {"5": 1, "6": 13, "7": 21, "8": 1}, "O": {"2": 1, "3": 49, "4": 21, "5": 1}}, "structure_before_relaxing_made_from_the_r2scan_host": {"lattice_angstrom": [[10.938, -0.028, -0.03], [-0.025, 11.198, -0.152], [-0.032, -0.155, 10.97]], "positions_angstrom": {"Hf1": [6.68, 6.66, 3.52], "Hf2": [5.98, 1.16, 1.39], "Hf3": [10.53, 9.28, 6.73], "Hf4": [8.79, 0.35, 9.76], "Hf5": [5.12, 8.15, 1.07], "Hf6": [5.06, 5.29, 9.14], "Hf7": [2.03, 9.23, 1.51], "Hf8": [10.78, 1.2, 7.3], "Hf9": [0.88, 11.02, 4.26], "Hf10": [2.1, 4.07, 8.31], "Hf11": [7.64, 8.37, 9.2], "Hf12": [6.44, 10.15, 6.79], "Hf13": [2.28, 2.23, 1.56], "Hf14": [10.41, 8.07, 0.11], "Hf15": [1.04, 5.84, 5.53], "Hf16": [5.57, 2.1, 8.78], "Hf17": [10.15, 6.3, 8.27], "Hf18": [4.31, 5.18, 5.21], "Hf19": [4.87, 4.41, 1.29], "Hf20": [6.79, 6.37, 6.71], "Hf21": [10.22, 4.42, 2.96], "Hf22": [9.7, 7.99, 3.35], "Hf23": [2.2, 5.89, 10.92], "Hf24": [1.15, -0.02, 10.28], "Hf25": [4.48, 10.11, 9.85], "Hf26": [7.17, 3.62, 3.73], "Hf27": [3.73, 8.35, 4.34], "Hf28": [1.99, 2.65, 5.27], "Hf29": [8.8, 1.16, 4.87], "Hf30": [8.14, 5.59, 0.51], "Hf31": [3.17, 10.43, 6.83], "Hf32": [6.45, 10.24, 3.34], "Hf33": [9.12, 10.87, 1.59], "Hf34": [5.0, 1.33, 5.14], "Hf35": [8.44, 3.49, 8.12], "Hf36": [10.64, 3.07, 10.77], "O37": [4.13, 3.11, 4.81], "O38": [10.12, 0.3, 3.44], "O39": [2.72, 10.81, 8.86], "O40": [5.93, 8.7, 10.24], "O41": [3.45, 8.84, 10.97], "O42": [2.77, 8.72, 6.07], "O43": [6.44, 3.84, 8.11], "O44": [6.55, 6.6, 8.76], "O45": [6.88, 2.2, 5.1], "O46": [9.47, 10.98, 6.2], "O47": [2.85, 4.48, 1.15], "O48": [9.28, 4.02, 1.08], "O49": [10.67, 6.25, 3.95], "O50": [9.57, 6.83, 1.56], "O51": [7.49, 10.39, 8.51], "O52": [5.23, 0.78, 10.31], "O53": [7.72, 0.53, 11.42], "O54": [2.3, 9.81, 3.5], "O55": [0.19, 7.32, 6.65], "O56": [2.79, 6.46, 4.64], "O57": [10.61, 10.83, 8.56], "O58": [3.47, 7.97, 2.3], "O59": [5.57, 10.28, 1.34], "O60": [8.95, 9.64, -0.3], "O61": [5.37, 0.91, 7.2], "O62": [8.14, 7.46, 4.57], "O63": [7.1, 8.33, 7.02], "O64": [10.7, 9.17, 4.68], "O65": [1.09, 4.36, 10.06], "O66": [9.1, 3.02, 3.86], "O67": [0.47, 6.8, 9.77], "O68": [8.19, 9.33, 2.62], "O69": [4.89, 10.07, 5.2], "O70": [5.29, 7.09, 5.11], "O71": [1.27, 7.32, 1.15], "O72": [0.41, 4.92, 7.39], "O73": [1.51, 1.97, 10.61], "O74": [8.54, 5.43, 7.22], "O75": [4.37, 6.29, 0.14], "O76": [7.69, 0.67, 2.88], "O77": [10.01, 2.09, 9.04], "O78": [4.01, 3.38, 8.98], "O79": [9.32, 4.5, 9.63], "O80": [0.77, 4.07, 4.46], "O81": [5.13, 5.16, 3.13], "O82": [9.46, 8.28, 8.15], "O83": [4.26, 2.41, 1.27], "O84": [7.54, 1.86, 9.11], "O85": [6.68, 6.8, 1.4], "O86": [0.9, 9.48, -0.3], "O87": [7.26, 10.9, 5.1], "O88": [6.61, 5.03, 5.09], "O89": [9.15, 2.34, 6.62], "O90": [2.61, 4.49, 6.27], "O91": [5.66, 8.41, 3.12], "O92": [1.95, 1.58, 3.46], "O93": [3.05, 0.81, 5.67], "O94": [2.23, 11.33, 0.97], "O95": [5.2, 0.71, 3.31], "O96": [0.23, 1.56, 5.35], "O97": [3.02, 5.78, 8.99], "O98": [1.09, 10.68, 6.47], "O99": [4.92, 5.58, 7.08], "O100": [10.31, 0.84, 0.31], "O101": [0.56, 3.38, 1.78], "O102": [10.72, 9.29, 1.93], "O103": [6.3, 4.62, -0.23], "O104": [8.11, 5.24, 2.87], "O105": [4.79, 9.66, 7.92], "O106": [6.48, 3.09, 1.97], "O107": [8.74, 6.89, 10.13], "O108": [1.59, 2.31, 7.4], "Al109": [2.92, 4.01, 3.13]}}, "gap_in_hse06_ev": 5.76, "gap_in_r2scan_ev": 4.62, "levels": [{"charges": "+3/+2", "above_valence_edge_in_hse06_ev": 4.66, "below_conduction_edge_in_hse06_ev": 1.1, "above_valence_edge_in_r2scan_ev": 3.83}, {"charges": "+2/+1", "above_valence_edge_in_hse06_ev": 4.41, "below_conduction_edge_in_hse06_ev": 1.35, "above_valence_edge_in_r2scan_ev": 3.67}, {"charges": "+3/+1", "above_valence_edge_in_hse06_ev": 4.53, "below_conduction_edge_in_hse06_ev": 1.22, "above_valence_edge_in_r2scan_ev": 3.75}], "vertical_levels": [{"from_charge": "+2", "to_charge": "+3", "above_valence_edge_in_hse06_ev": 2.84, "below_conduction_edge_in_hse06_ev": 2.92}, {"from_charge": "+1", "to_charge": "+2", "above_valence_edge_in_hse06_ev": 2.86, "below_conduction_edge_in_hse06_ev": 2.9}], "u_by_charge_in_hse06_ev": {"+2": -0.25}, "states_in_hse06": [{"charge": "+3", "unpaired_electrons": 0, "lowest_of_the_charges_tried_at_fermi_levels": "below 4.53 eV", "formation_energy_in_r2scan_ev": -9.49, "correction_included_in_hse06_ev": 1.23, "bonds_of_the_added_Al": "O at 1.79, O at 1.85, O at 1.88, O at 1.89, O at 1.99 Å", "other_minima": [{"uncorrected_energy_over_this_in_hse06_ev": 0.08, "unpaired_electrons": 0}], "unpaired_electrons_tried_in_either_method": [0], "starts": {"HSE06": 2, "r²SCAN": 10}, "largest_force_ev_per_angstrom": 0.034, "relaxed_positions_of_atoms_that_moved_over_0.15_angstrom": {"Hf13": [2.23, 2.04, 1.61], "Hf23": [2.22, 6.09, 10.7], "O47": [2.75, 5.18, 1.58], "O49": [11.25, 6.3, 3.53], "O55": [0.04, 7.25, 6.53], "O56": [2.78, 6.35, 4.4], "O58": [3.35, 7.81, 2.4], "O62": [8.25, 7.35, 4.56], "O65": [1.31, 4.38, 10.13], "O79": [9.49, 4.51, 9.55], "O80": [0.66, 4.07, 4.6], "O83": [4.07, 2.64, 1.26], "O97": [3.09, 5.84, 8.86], "Al109": [2.07, 6.45, 2.66]}}, {"charge": "+2", "unpaired_electrons": 1, "carriers": "on or beside the defect", "formation_energy_in_r2scan_ev": -5.66, "correction_included_in_hse06_ev": 0.62, "bonds_of_the_added_Al": "O at 1.78, O at 1.88, O at 1.89, O at 1.91, Hf at 3.31 Å", "atoms_with_most_spin": [{"atom": "Al109", "spin": 0.37}, {"atom": "Hf21", "spin": 0.2, "from_the_added_atom_angstrom": 3.3, "bonds": "O at 2.09, O at 2.10, O at 2.11, O at 2.13, O at 2.13, O at 2.47, O at 2.81, Al at 3.31 Å"}], "unpaired_electrons_tried_in_either_method": [1], "starts": {"HSE06": 1, "r²SCAN": 20}, "largest_force_ev_per_angstrom": 0.041, "relaxed_positions_of_atoms_that_moved_over_0.15_angstrom": {"Hf6": [5.19, 5.33, 9.02], "Hf13": [2.24, 2.0, 1.61], "Hf20": [6.93, 6.42, 6.55], "Hf21": [10.38, 4.48, 2.92], "Hf23": [2.31, 6.2, 10.59], "Hf36": [10.81, 3.19, 10.73], "O41": [3.32, 8.6, 10.91], "O44": [6.68, 6.59, 8.65], "O47": [2.86, 5.14, 1.32], "O48": [9.44, 4.1, 1.04], "O49": [10.53, 6.23, 4.13], "O56": [2.67, 6.38, 4.36], "O58": [3.37, 7.76, 2.34], "O59": [5.29, 10.3, 1.14], "O61": [5.52, 1.02, 7.15], "O62": [8.01, 7.39, 4.64], "O65": [1.33, 4.44, 10.07], "O75": [4.49, 6.31, -0.08], "O79": [9.48, 4.54, 9.55], "O83": [4.09, 2.6, 1.26], "O92": [1.94, 1.42, 3.51], "O93": [3.15, 0.85, 5.8], "O94": [2.34, 11.22, 0.87], "O97": [3.12, 5.86, 8.76], "O99": [5.07, 5.57, 6.96], "O101": [0.69, 3.3, 1.75], "O104": [8.04, 5.27, 2.74], "O105": [4.81, 9.86, 7.99], "Al109": [2.2, 6.28, 2.52]}}, {"charge": "+1", "unpaired_electrons": 0, "carriers": "on or beside the defect", "lowest_of_the_charges_tried_at_fermi_levels": "above 4.53 eV", "formation_energy_in_r2scan_ev": -1.99, "correction_included_in_hse06_ev": 0.22, "bonds_of_the_added_Al": "O at 1.83, O at 1.90, O at 1.95, O at 2.16, Hf at 3.11 Å", "other_minima": [{"uncorrected_energy_over_this_in_hse06_ev": 0.19, "unpaired_electrons": 2, "carriers": "some trapped elsewhere in the film"}], "unpaired_electrons_tried_in_either_method": [0, 2], "starts": {"HSE06": 2, "r²SCAN": 46}, "largest_force_ev_per_angstrom": 0.025, "relaxed_positions_of_atoms_that_moved_over_0.15_angstrom": {"Hf6": [5.18, 5.33, 9.03], "Hf10": [2.2, 4.12, 8.2], "Hf13": [2.19, 2.01, 1.61], "Hf20": [6.93, 6.44, 6.55], "Hf21": [10.37, 4.59, 2.91], "Hf22": [9.64, 7.9, 3.47], "Hf23": [2.31, 6.21, 10.58], "Hf25": [4.37, 10.15, 9.99], "Hf36": [10.81, 3.23, 10.72], "O41": [3.3, 8.6, 10.91], "O44": [6.68, 6.58, 8.67], "O47": [2.82, 5.18, 1.33], "O48": [9.42, 4.13, 1.02], "O49": [10.17, 6.08, 4.37], "O50": [9.65, 6.78, 1.69], "O58": [3.3, 7.76, 2.36], "O59": [5.21, 10.31, 1.09], "O61": [5.49, 1.04, 7.16], "O62": [7.96, 7.46, 4.66], "O65": [1.33, 4.46, 10.03], "O75": [4.48, 6.32, -0.07], "O79": [9.52, 4.54, 9.5], "O81": [5.04, 5.27, 3.03], "O83": [4.04, 2.6, 1.3], "O91": [5.53, 8.51, 3.02], "O92": [1.91, 1.42, 3.51], "O97": [3.13, 5.88, 8.74], "O99": [5.08, 5.57, 6.97], "O100": [10.27, 0.69, 0.37], "O104": [7.98, 5.29, 2.71], "O105": [4.81, 9.89, 8.02], "Al109": [2.01, 6.3, 2.53]}}]}